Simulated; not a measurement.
{"formula": "C", "space_group": "Fd-3m", "property": "dielectric response", "method": {"name": "r²SCAN perturbation theory, at 0 K", "program": "dft", "known_error": "In our tests against measurements, in r²SCAN, electronic permittivities of main-group and closed-shell compounds were typically 4% too high (65 crystals), and static ones under 20 were 4% off (85, mostly measured at room temperature)."}, "notes": ["The Born charges are zero by symmetry.", "The indices and the reflectance, at normal incidence, hold well below the gap and above the vibrations, and the polarisability is by Clausius and Mossotti's relation.", "The remaining notes are on the crystal's structure and ground state.", "A real form can lie above another if it is made at high pressure or temperature. DFT can also misrank two forms, as r²SCAN puts rutile above anatase, and hcp Co above bcc.", "The gap in r²SCAN is typically 20 to 30% too narrow, by our tests."], "caution": "The crystal's structure or ground state is in some doubt; see the notes after the results.", "structure": {"origin_choice": 2, "cell": {"a": 3.56}, "sites": [["C", "8a", 0.125, 0.125, 0.125]], "relaxed_in": "r²SCAN", "starting_structure": "a measured one from the Crystallography Open Database"}, "values": {"static_permittivity": 5.78, "electronic_permittivity": 5.78, "ionic_permittivity": 0.0, "refractive_index": 2.4, "principal_refractive_indices": [2.404, 2.404, 2.404], "birefringence": 0.0, "reflectance_below_the_gap": 0.17, "electronic_polarisability_Å3_per_formula_unit": 0.83, "static_permittivity_tensor": [[5.78, 0, 0], [0, 5.78, 0], [0, 0, 5.78]], "electronic_permittivity_tensor": [[5.78, 0, 0], [0, 5.78, 0], [0, 0, 5.78]], "born_charges_e": [{"site": "C", "mean": 0.0}], "infrared_active_frequencies_cm-1": [], "permittivity_that_each_adds": [], "other_optical_frequencies_cm-1": [1324], "highest_polar_longitudinal_frequency_cm-1": null}, "measured": ["The measured highest Raman-active phonon that isn't an LO mode is about 1332 cm⁻¹, by Raman scattering, on a single crystal (Guzman et al., arXiv:2206.12000, 2022).", "The measured static permittivity is about 5.7 (quoted by Cardona, arXiv:cond-mat/0109450, 2001).", "The measured electronic permittivity is 5.7, at 300 K (quoted by Skelton et al., arXiv:2005.00277, 2020).", "The measured refractive index is 2.418, for visible light (quoted by Fleischer et al., U.S. Geological Survey Bulletin 1627, 1984).", "A measured frequency includes anharmonicity, which a harmonic one leaves out, and a mode that the measurement doesn't see can lie higher.", "A static permittivity can change greatly with temperature where a phonon is soft.", "An index that is measured with visible or near-infrared light lies above its long-wavelength limit, and the more so the nearer the light is to the gap.", "Measured: electronic permittivity 5.66 (diamond, square of optical refractive index).", "Measured: electronic permittivity 5.76 (diamond, square of refractive index).", "Measured: electronic permittivity 5.7.", "Measured: refractive index 2.419 (diamond, visible).", "Measured: refractive index 2.417 (diamond, white light).", "Measured: refractive index 2.41 (diamond, average index).", "Measured on C (graphite, P63/mmc): size of the birefringence 0.5 (single crystal).", "Measured: static permittivity 5.7 (diamond, dc).", "Measured: static permittivity 5.5 (diamond, undoped)."], "ground_state": {"method": "r²SCAN", "program": "dft", "energy_above_hull_meV_per_atom": 113, "magnetic_order": "none"}, "notes_on_the_results": {"notes": ["No vibration is polar, so the static permittivity is the electronic one.", "The listed frequencies are harmonic, at Γ, with each degenerate set given once. Stability away from Γ wasn't calculated.", "The structure's symmetry forbids piezoelectricity.", "The remaining notes are on the crystal's structure and ground state.", "Another structure of this formula, a measured one (COD 1200018) in space group R-3m, whose strongest bonds, judged by their lengths, form layers, lies 113 meV per atom below the crystal."]}, "run_times": {"this_property": ["r²SCAN DFPT Γ-point phonons, permittivity and Born charges with their ground state (2 atoms, 9×9×9 k-mesh, 10×10×10 k-mesh for the field's response in a reduced basis): 6 s on 4 vCPUs (Intel Xeon)."]}}